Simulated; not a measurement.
{"material": "amorphous SiO₂/largely crystalline HfO₂ with an oxide layer of Ti", "family": "dipole layers between amorphous silica and largely crystalline hafnia", "design": {"dopant": "Ti", "codopant": null, "share": 50}, "added_cations_1e14_per_cm2": {"Ti": 7.26}, "method": "Learned potentials made this structure. NEP89 quenched the two films, and PET-MAD relaxed them, and then, with every mass set to 25 u, melted the middle of the stack at 5000 K, held it at 3200 K for 4.5 ps, cooled it to 1400 K in 9 ps and then to 100 K, and relaxed it. r²SCAN at 500 eV (PAW, Γ point, dipole correction) then relaxed it for up to 12 steps, towards 0.12 eV/Å. Atoms tagged 0 stayed where the potentials put them, and those tagged 2 moved as one body. The undoped stacks' and crystalline oxides' values were calculated beforehand in the DFT code, with the same PAW files. A threshold shift is the vacuum step of a blank, which is the same stack with a layer of HfO₂, less this stack's.", "check_against_measurements": "This method missed its check: for six elements, differences between mean shifts were 0.32 V off, where 0.25 was allowed and predicting no change gives 0.44. That supports a large change's direction, and not its size. The other quantities are unchecked. Measured with Ti alone, in other stacks: about +0.25 V for 1 nm of its oxide (Maeng et al., Applied Physics Letters 96, 082905, 2010).", "limits": "There is no silicon channel, gate metal or fixed charge, and the layer was put at the interface by hand. The potentials have no explicit long-range electrostatics. PET-MAD's energies favour large dipoles more than r²SCAN's do, so it probably exaggerates differences between layers. The slab's free faces can set its gap. The melt's height is fixed by an assumed volume for each oxide, which the added thickness mostly repeats.", "note": "This is one small glass. Its step scatters from glass to glass by 0.6 to 1.2 V, depending on the layer, so only the mean of many is a prediction. A state's shares are as the DFT code divides it among the atoms, and another division would give other shares.", "zero_of_the_shifts": "The blank only adds HfO₂ to HfO₂, which should shift nothing, yet its vacuum step lies 0.26 ± 0.05 V from that of the stack with no layer, for an unknown cause. So the zero of these shifts is unsure by about that much, and those from the blank were mostly more negative than the measured ones. This layer's mean shift is negative from the blank and positive from the stack with no layer, so the calculation doesn't show which way it moves a threshold.", "threshold_shift_of_all_cells_V": {"mean": -0.029, "standard_error": 0.062, "cells": 127, "mean_from_the_stack_with_no_layer": 0.234}, "r2SCAN": {"vacuum_step_hafnia_less_silica_eV": -2.397, "slab_gap_eV": 3.21, "highest_filled_state_shares": {"Si": 0.02, "O": 0.93, "Hf": 0.02, "Ti": 0.03}, "lowest_empty_state_shares": {"Si": 0.0, "O": 0.19, "Hf": 0.04, "Ti": 0.76}, "threshold_shift_V": 0.305, "largest_force_left_eV_per_angstrom": 0.087, "dopants": {"Ti": {"effective_coordination_number": 4.05, "oxygen_bond_angstrom": 1.854, "share_of_its_oxygens_on_Si": 0.29, "share_of_its_oxygens_on_Hf": 0.68}}, "Si_O_Si_bridges": 42, "oxygens_on_one_Si": 12, "O_O_bonds": 0}, "structure_from_the_learned_potentials": {"cell_angstrom": [10.5, 10.5, 29.0], "elements": "Si O Si Si Si O O O O Si O O Si O O O O O Si O O Si O O Si Si O Si O Si O O O O Si O O Si O Si O O O Si Si O Si Si Si O Si O O O Si O O O O O O O O Si O O O O O Si O O O Hf Hf Hf Hf Hf Hf O Hf O Hf O O O O O Hf Hf O O O O Hf O O O Hf O O O O O Hf O O O O Hf Hf Hf Hf O O O O O O O O Hf O Hf O O O Hf O O O O Hf O O O O Hf O Hf O O Hf O Ti O O O O O Ti Ti Ti O Ti Ti O O O O O Ti O O O O Ti O", "tags": "111101100011101111100011001001100010010001111001001111000110010000110111121221211111212122211222211112121211212212112211112112211122112222221222111111111111111111111111", "positions_angstrom": [[10.299, 8.749, 11.708], [7.48, 0.489, 11.953], [7.434, 9.359, 11.87], [2.243, 7.247, 9.585], [8.864, 7.868, 6.451], [6.979, 0.059, 17.543], [1.425, 6.094, 10.426], [5.533, 2.681, 6.788], [7.373, 4.471, 6.149], [2.384, 2.802, 9.004], [2.101, 1.975, 12.709], [9.232, 3.947, 10.35], [5.638, 4.53, 11.831], [10.433, 10.126, 8.679], [4.406, 9.926, 10.674], [9.094, 1.411, 9.88], [9.799, 8.093, 10.256], [3.251, 1.678, 9.781], [8.351, 7.667, 9.567], [9.747, 3.645, 5.5], [7.304, 3.575, 8.593], [9.928, 2.061, 5.88], [6.37, 5.791, 12.583], [0.418, 10.249, 11.827], [4.35, 5.27, 8.908], [6.373, 3.944, 7.299], [2.347, 8.564, 10.505], [0.784, 9.171, 7.667], [3.167, 4.187, 8.789], [0.76, 6.075, 11.952], [9.664, 5.768, 12.244], [6.188, 0.344, 5.77], [8.029, 0.079, 7.615], [1.421, 7.861, 8.353], [10.041, 2.582, 10.526], [2.064, 2.247, 7.541], [4.922, 0.519, 8.122], [5.308, 1.004, 14.701], [10.311, 8.581, 6.53], [8.949, 4.845, 6.281], [3.718, 6.763, 8.988], [0.804, 7.671, 12.39], [6.223, 8.843, 12.753], [8.467, 4.633, 9.14], [4.552, 0.725, 9.703], [1.906, 10.106, 6.984], [2.13, 1.106, 6.407], [6.339, 1.665, 11.878], [5.07, 1.144, 6.622], [5.334, 5.141, 7.64], [3.482, 8.926, 11.593], [4.081, 7.513, 12.107], [5.747, 1.549, 10.384], [7.998, 6.079, 9.74], [7.746, 10.481, 6.009], [3.649, 1.097, 5.824], [9.071, 6.394, 5.776], [5.188, 4.914, 10.295], [4.285, 4.13, 12.667], [9.815, 1.931, 7.509], [0.899, 1.515, 5.409], [5.316, 1.367, 13.123], [9.45, 4.824, 7.838], [9.256, 0.728, 8.448], [8.181, 7.773, 7.936], [7.981, 8.925, 5.57], [1.588, 4.969, 12.796], [6.686, 3.258, 11.945], [8.751, 1.072, 5.292], [0.694, 1.124, 12.728], [7.35, 8.701, 10.352], [0.995, 2.852, 9.846], [10.421, 7.686, 18.657], [7.078, 9.132, 23.279], [5.403, 7.259, 13.568], [8.828, 6.548, 22.18], [5.326, 1.296, 22.177], [2.401, 3.42, 17.156], [5.326, 6.545, 22.181], [4.052, 8.109, 14.991], [7.386, 4.27, 19.555], [4.675, 9.46, 19.103], [0.177, 2.203, 19.123], [8.014, 5.125, 14.9], [1.825, 10.427, 23.648], [2.137, 6.325, 15.474], [0.081, 5.139, 21.7], [2.045, 9.313, 19.694], [0.078, 9.134, 23.279], [1.826, 6.546, 22.184], [0.074, 10.388, 21.695], [1.625, 3.794, 19.258], [0.776, 5.414, 17.423], [3.575, 10.384, 21.693], [0.078, 3.882, 23.281], [7.078, 2.409, 21.889], [1.825, 2.733, 23.705], [4.887, 6.491, 19.97], [8.237, 7.374, 18.543], [6.483, 10.396, 15.008], [8.752, 6.124, 20.04], [8.828, 7.983, 23.706], [3.394, 1.89, 17.957], [5.326, 10.424, 23.65], [7.169, 0.398, 19.516], [0.078, 7.665, 21.889], [8.952, 1.198, 20.091], [9.437, 3.808, 19.361], [8.825, 10.425, 23.654], [3.473, 7.95, 19.426], [8.828, 1.297, 22.179], [3.578, 9.132, 23.278], [10.405, 0.479, 16.15], [1.827, 7.986, 23.708], [1.33, 9.208, 15.857], [6.716, 7.921, 17.242], [7.079, 10.382, 21.694], [3.576, 7.658, 21.892], [2.878, 9.631, 12.946], [8.964, 6.68, 16.861], [7.313, 7.57, 14.749], [3.553, 0.588, 19.439], [0.077, 2.416, 21.886], [0.026, 9.459, 19.709], [0.686, 2.296, 17.15], [7.078, 7.659, 21.89], [8.824, 5.174, 23.651], [0.464, 7.177, 16.407], [8.375, 9.141, 19.547], [2.034, 6.396, 20.068], [5.327, 2.732, 23.703], [3.573, 5.132, 21.698], [0.336, 5.445, 19.334], [5.374, 1.199, 20.118], [7.075, 5.133, 21.695], [3.576, 2.409, 21.89], [5.325, 5.174, 23.653], [3.576, 3.881, 23.281], [8.829, 2.733, 23.707], [1.824, 1.298, 22.176], [2.702, 3.497, 15.182], [5.327, 7.984, 23.704], [7.077, 3.88, 23.279], [1.827, 5.176, 23.66], [7.355, 9.134, 15.994], [5.34, 5.976, 15.469], [9.104, 9.382, 16.186], [3.667, 5.002, 17.754], [5.766, 2.244, 15.663], [3.074, 7.633, 17.559], [7.119, 6.083, 16.121], [2.674, 3.61, 13.36], [8.724, 6.376, 13.71], [3.855, 0.434, 15.176], [2.862, 9.47, 14.761], [3.928, 4.908, 19.678], [1.695, 1.286, 20.122], [8.757, 1.655, 16.111], [8.839, 8.734, 12.526], [10.157, 2.205, 12.085], [0.002, 0.21, 18.25], [7.145, 1.75, 16.784], [10.081, 6.895, 14.64], [7.08, 5.448, 18.038], [7.213, 2.457, 18.512], [5.332, 3.927, 19.859], [3.647, 6.48, 16.301], [0.424, 0.784, 14.278]]}, "structure_after_r2SCAN": {"cell_angstrom": [10.5, 10.5, 29.0], "elements": "Si O Si Si Si O O O O Si O O Si O O O O O Si O O Si O O Si Si O Si O Si O O O O Si O O Si O Si O O O Si Si O Si Si Si O Si O O O Si O O O O O O O O Si O O O O O Si O O O Hf Hf Hf Hf Hf Hf O Hf O Hf O O O O O Hf Hf O O O O Hf O O O Hf O O O O O Hf O O O O Hf Hf Hf Hf O O O O O O O O Hf O Hf O O O Hf O O O O Hf O O O O Hf O Hf O O Hf O Ti O O O O O Ti Ti Ti O Ti Ti O O O O O Ti O O O O Ti O", "tags": "111101100011101111100011001001100010010001111001001111000110010000110111121221211111212122211222211112121211212212112211112112211122112222221222111111111111111111111111", "positions_angstrom": [[10.373, 8.787, 11.62], [7.514, 0.546, 11.886], [7.515, 9.42, 11.832], [2.268, 7.262, 9.555], [8.864, 7.868, 6.451], [7.156, -0.029, 17.376], [1.458, 6.103, 10.372], [5.533, 2.681, 6.788], [7.373, 4.471, 6.149], [2.384, 2.802, 9.004], [2.228, 2.005, 12.518], [9.225, 3.933, 10.349], [5.723, 4.564, 11.769], [10.433, 10.126, 8.679], [4.503, 9.952, 10.641], [9.102, 1.406, 9.882], [9.833, 8.082, 10.212], [3.248, 1.674, 9.781], [8.371, 7.658, 9.555], [9.747, 3.645, 5.5], [7.304, 3.575, 8.593], [9.928, 2.061, 5.88], [6.484, 5.822, 12.484], [0.556, 10.268, 11.678], [4.35, 5.27, 8.908], [6.373, 3.944, 7.299], [2.425, 8.58, 10.464], [0.784, 9.171, 7.667], [3.167, 4.187, 8.789], [0.804, 6.102, 11.881], [9.711, 5.781, 12.115], [6.188, 0.344, 5.77], [8.029, 0.079, 7.615], [1.421, 7.861, 8.353], [10.05, 2.581, 10.519], [2.064, 2.247, 7.541], [4.922, 0.519, 8.122], [5.364, 1.062, 14.605], [10.311, 8.581, 6.53], [8.949, 4.845, 6.281], [3.718, 6.763, 8.988], [0.856, 7.696, 12.319], [6.332, 8.902, 12.762], [8.47, 4.628, 9.136], [4.573, 0.764, 9.685], [1.906, 10.106, 6.984], [2.13, 1.106, 6.407], [6.379, 1.712, 11.804], [5.07, 1.144, 6.622], [5.334, 5.141, 7.64], [3.582, 8.935, 11.521], [4.21, 7.534, 12.026], [5.758, 1.631, 10.327], [8.006, 6.075, 9.74], [7.746, 10.481, 6.009], [3.649, 1.097, 5.824], [9.071, 6.394, 5.776], [5.23, 4.926, 10.258], [4.375, 4.212, 12.63], [9.815, 1.931, 7.509], [0.899, 1.515, 5.409], [5.336, 1.401, 13.032], [9.45, 4.824, 7.838], [9.256, 0.728, 8.448], [8.181, 7.773, 7.936], [7.981, 8.925, 5.57], [1.629, 4.983, 12.711], [6.754, 3.292, 11.906], [8.751, 1.072, 5.292], [0.847, 1.121, 12.591], [7.392, 8.711, 10.348], [0.995, 2.866, 9.836], [10.592, 7.611, 18.461], [7.252, 9.052, 23.05], [5.529, 7.27, 13.468], [9.002, 6.468, 21.951], [5.499, 1.216, 21.949], [2.47, 3.44, 16.964], [5.5, 6.466, 21.952], [4.188, 8.127, 14.922], [7.559, 4.184, 19.337], [4.662, 9.392, 18.634], [0.344, 2.136, 18.922], [8.146, 5.043, 14.783], [1.999, 10.347, 23.42], [2.316, 6.238, 15.202], [0.255, 5.06, 21.472], [2.174, 9.202, 19.598], [0.251, 9.055, 23.051], [2.0, 6.466, 21.956], [0.247, 10.309, 21.467], [1.74, 3.72, 19.083], [0.986, 5.286, 17.21], [3.748, 10.304, 21.465], [0.251, 3.803, 23.053], [7.252, 2.33, 21.661], [1.998, 2.653, 23.476], [5.028, 6.454, 19.734], [8.412, 7.327, 18.352], [6.602, 10.522, 14.947], [8.918, 6.054, 19.831], [9.002, 7.904, 23.478], [3.489, 1.904, 17.783], [5.5, 10.345, 23.422], [7.37, 0.371, 19.299], [0.252, 7.585, 21.661], [9.156, 1.137, 19.876], [9.589, 3.74, 19.138], [8.998, 10.346, 23.426], [3.553, 7.87, 19.158], [9.002, 1.217, 21.95], [3.751, 9.053, 23.049], [10.531, 0.451, 15.966], [2.0, 7.906, 23.479], [1.427, 9.14, 15.72], [6.89, 7.854, 17.061], [7.252, 10.303, 21.465], [3.75, 7.579, 21.664], [2.979, 9.633, 12.874], [9.153, 6.605, 16.707], [7.478, 7.508, 14.608], [3.701, 0.535, 19.18], [0.25, 2.337, 21.658], [0.184, 9.397, 19.506], [0.79, 2.257, 16.944], [7.252, 7.579, 21.662], [8.998, 5.095, 23.422], [0.681, 7.101, 16.263], [8.554, 9.093, 19.347], [2.181, 6.3, 19.858], [5.501, 2.653, 23.475], [3.747, 5.052, 21.469], [0.479, 5.37, 19.127], [5.535, 1.061, 19.88], [7.248, 5.053, 21.467], [3.75, 2.33, 21.662], [5.498, 5.094, 23.425], [3.749, 3.801, 23.052], [9.002, 2.654, 23.478], [1.998, 1.218, 21.947], [2.785, 3.454, 15.011], [5.501, 7.904, 23.476], [7.251, 3.801, 23.05], [2.0, 5.096, 23.432], [7.469, 9.112, 15.808], [5.478, 5.969, 15.338], [9.199, 9.358, 15.973], [3.815, 4.968, 17.57], [5.848, 2.31, 15.544], [2.904, 7.506, 17.352], [7.251, 6.022, 15.988], [2.748, 3.633, 13.21], [8.853, 6.316, 13.64], [3.949, 0.44, 15.111], [2.961, 9.478, 14.672], [4.12, 4.841, 19.449], [1.85, 1.195, 19.904], [8.878, 1.608, 15.843], [8.947, 8.876, 12.468], [10.227, 2.188, 12.074], [0.189, 0.127, 18.029], [7.267, 1.65, 16.535], [10.255, 6.834, 14.512], [7.223, 5.389, 17.863], [7.398, 2.357, 18.284], [5.52, 3.85, 19.654], [3.756, 6.469, 16.095], [0.697, 0.718, 14.145]]}, "run_times": ["melt and quench of 2 cells with the learned potential PET-MAD, 64 runs (168 atoms): 2,288 to 5,323 s each on 4 vCPUs (AMD EPYC, Intel Xeon).", "r²SCAN relaxation, 128 runs (168 atoms): 71 to 881 s each on 16 vCPUs (AMD EPYC, Intel Xeon).", "HSE06 single point, 4 runs (168 atoms): 429 to 846 s each on 16 vCPUs (AMD EPYC, Intel Xeon)."]}